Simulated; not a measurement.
{"formula": "Ta", "space_group": "P4_2/mnm", "property": "surface energy and work function", "of": {"face": "(1 0 0)", "termination": "Ta, with 2 Ta at 0.59 Å beneath it as cut"}, "method": {"name": "r²SCAN on a slab", "program": "dft", "known_error": "In our r²SCAN tests, work functions were 0.2 eV too low on average and up to 0.7 (37 faces of 16 crystals), and five elements' mean surface energies within 21% of measurement; compounds' are untested."}, "notes": ["The surface stress is rough: in our test on one face of a metal, it went from 0.8 to 1.9 N/m with the mesh and the thickness.", "The cut breaks 55.4 Ta–Ta (2.75 to 3.36 Å) bonds per nm², for the two new faces together.", "The slab is bare and stoichiometric. A learned potential (PET-OMat) chose its cut and starting positions, from which r²SCAN relaxed it. A reconstruction may have been missed, and no other thickness was tried.", "The values leave out spin–orbit coupling."], "values": {"surface_energy_J_per_m2": 2.85, "work_function_eV": 3.92, "tensile_surface_stress_averaged_over_directions_N_per_m": 3.0, "outer_atoms_move_out_from_slab_middle_A": {"Ta": -0.14}}, "measured": ["Measured on Ta (Im-3m): mean surface energy 2.5 J/m² (solid-vapor, at the melting point).", "Measured on Ta (phase not stated): mean surface energy 2.5 J/m² (at melting point).", "Measured on Ta (Im-3m): work function 4.1 eV (single crystal, (100) face, value recommended in a review of measurements).", "Measured on Ta (bcc, Im-3m): work function 4.15 eV ((100) face, mean of published values)."], "structure": {"cell": {"a": 10.214, "c": 5.301}, "sites": [["Ta", "2a", 0, 0, 0], ["Ta", "4f", 0.3949, 0.3949, 0], ["Ta", "8i", 0.0675, 0.7392, 0], ["Ta", "8i", 0.1282, 0.4654, 0], ["Ta", "8j", 0.181, 0.181, 0.2508]], "relaxed_in": "r²SCAN", "starting_structure": "a calculated one from the Materials Project", "slab": {"atoms": 60, "thickness_A": 20.4, "surface_cell": {"a": 5.3, "b": 10.21, "gamma": 90.0}}}, "ground_state": {"method": "r²SCAN", "program": "dft", "energy_above_hull_meV_per_atom": 0, "magnetic_order": "none"}, "run_times": {"this_property": ["The learned potential PET-OMat, first guess at the structure, which DFT may not use (30 atoms): 11 s on 4 vCPUs (AMD EPYC).", "The learned potential PET-OMat, screening and relaxations of candidate slabs, 4 runs: from 43 s (at most 112 atoms, 1 face) to 2.2 min (at most 153 atoms, 3 faces) on 16 vCPUs, summing to 5.4 min.", "r²SCAN relaxation in a fixed cell, 4 runs (60 atoms, cell with vacuum): from 10 min (16 k-points, 7 steps) to 30 min (28 k-points, 6 steps) on 16 vCPUs, summing to 67 min.", "r²SCAN single point, 7 runs: from 53 s (30 atoms, 462 k-points) to 7.5 min (60 atoms, 66 k-points, cell with vacuum) on 16 vCPUs, summing to 23 min.", "Together these used 26 vCPU-hours.", "These runs were for 4 cuts of its faces together."]}}